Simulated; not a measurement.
{"formula": "BaZnSi3O8", "space_group": "P-1", "property": "spin–orbit splittings at the band edges", "method": {"name": "r²SCAN with spin–orbit coupling", "program": "dft", "known_error": "In our tests on 11 semiconductors with no atom heavier than tellurium, r²SCAN's split-off energies were typically 5% under the measured ones (in Carrier and Wei, arXiv:cond-mat/0403409), while its gaps are usually too narrow, and its spin splittings have had only one test against measurement (Sakano et al., arXiv:1205.3005)."}, "notes": ["The bands, and so the gap, were made self-consistent with spin–orbit coupling, with no atom moved.", "The crystal has an inversion, which with time reversal keeps every level twofold, so no band's spins are split.", "Coordinates of k are in the reciprocal axes of the conventional cell.", "The remaining notes are on the crystal's structure and ground state.", "The gap in r²SCAN is typically 20 to 30% too narrow, by our tests."], "structure": {"cell": {"a": 7.306, "b": 7.583, "c": 8.189, "alpha": 113.33, "beta": 103.96, "gamma": 102.53}, "sites": [["Ba", "2i", 0.1301, 0.2878, 0.2592], ["Zn", "2i", 0.2136, 0.8201, 0.2044], ["Si", "2i", 0.2491, 0.1846, 0.8364], ["Si", "2i", 0.3314, 0.5842, 0.8291], ["Si", "2i", 0.366, 0.8063, 0.5907], ["O", "2i", 0.0424, 0.1288, 0.8703], ["O", "2i", 0.1993, 0.6743, 0.9442], ["O", "2i", 0.2553, 0.6948, 0.3632], ["O", "2i", 0.2701, 0.3357, 0.7408], ["O", "2i", 0.2688, 0.9724, 0.6996], ["O", "2i", 0.29, 0.6122, 0.6365], ["O", "2i", 0.3942, 0.1037, 0.3266], ["O", "2i", 0.4261, 0.3061, 0.0499]], "relaxed_in": "r²SCAN", "starting_structure": "a guess, made by putting other elements into another crystal's structure, and relaxing or resizing it with learned potentials"}, "values": {"r²SCAN_gap_without_the_coupling_eV": 4.8, "r²SCAN_gap_with_the_coupling_eV": 4.8, "valence_top_at": "zone-boundary point k = (0, 0.5, −0.5)", "conduction_bottom_at": "Γ", "valence_spin_splitting_meV": 0, "valence_spin_splitting_coefficient_α_eV_Å": 0, "conduction_spin_splitting_meV": 0, "conduction_spin_splitting_coefficient_α_eV_Å": 0}, "ground_state": {"method": "r²SCAN", "program": "dft", "energy_above_hull_meV_per_atom": 0, "magnetic_order": "none"}, "notes_on_the_results": {"notes": ["Without the coupling, neither edge is a threefold level that lies clear of the other bands, so no split-off energy is given."]}, "run_times": {"this_property": ["r²SCAN+SOC single point with band energies (26 atoms, 36 k-points, with a search for the band edges over many further k-points): 27 s on 16 vCPUs (AMD EPYC)."]}}